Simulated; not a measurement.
{"formula": "BN", "space_group": "F-43m", "property": "point defect", "of": {"defect": "P on N's site"}, "method": {"name": "HSE06 supercell at one k-point, with the atoms relaxed from where r²SCAN left them after a search in PBEsol, and corrected for its size", "program": "VASP 6.6.1, with our DFT code for the band gap and the permittivities, and pydefect 0.10.1 for the correction", "known_error": "This sort of defect wasn't checked systematically, but donors' levels deeper than 0.1 eV were 0.3 eV from measured ones on average, and anion vacancies' 0.5 eV; those tests had no relaxation in the hybrid."}, "notes": ["An electron that might trap itself beside it wasn't sought.", "The remaining notes are on the crystal's structure and ground state.", "The measured crystal that matches it was made under high pressure, and may be only metastable at normal pressure.", "A real form can lie above another if it is made at high pressure or temperature. DFT can also misrank two forms, as r²SCAN puts rutile above anatase, and hcp Co above bcc.", "The gap in r²SCAN is typically 20 to 30% too narrow, by our tests."], "caution": "Some of these results are doubtful; see the notes after them.", "structure": {"cell": {"a": 3.61}, "sites": [["B", "4a", 0, 0, 0], ["N", "4c", 0.25, 0.25, 0.25]], "relaxed_in": "r²SCAN", "starting_structure": "a measured one from the Crystallography Open Database"}, "values": {"stable_charges": null, "transition_levels": null}, "ground_state": {"method": "r²SCAN", "program": "our DFT code", "energy_above_hull_meV_per_atom": 59, "magnetic_order": "none"}, "notes_on_the_results": {"notes": ["Charges from +4 to −2 were calculated, in a supercell of 128 atoms whose images lie 10.2 Å apart. There, at one mean-value k-point, away from Γ, VASP relaxed 20 defect structures with PBEsol, and then, with r²SCAN, the best at each charge that the defect held. A relaxation stops, often at its first step in the second functional, once it is predicted to gain under 4 meV more in the first or 8 meV in the second, and that gain is counted. One that runs out of steps may have up to 50 meV left. The size correction (after Kumagai and Oba) uses a static permittivity of 6.9.", "VASP then relaxed the perfect cell and six of the defect's structures in HSE06, on the same lattice. The perfect cell's atoms hardly moved. The valence-band top is the perfect cell's highest level, moved by r²SCAN's step from its k-point to the true top, and the gap of 5.8 eV is HSE06's by our DFT code.", "With r²SCAN, VASP also ran the states that are stable or nearly so in a larger supercell, of 280 atoms whose images lie 13.0 Å apart, but at a charge of +2, a carrier that was held in the first cell didn't stay localised there. So they all keep the first cell's energies, of which that state's is less sure than usual.", "Its levels in HSE06 aren't settled, since the study in r²SCAN, with self-interaction taken out, traps a hole on it, and the hybrid binds it less than that study does, and by under 0.6 eV if at all, starting from a structure from that study.", "Counting from the valence-band top, the study from r²SCAN's energies, in the same gap, has (+1/0) at 0.85 eV.", "These further numbers aren't settled. By HSE06's own states, at +4, +3, +2, +1 and 0, (+1/0) lies 0.52 eV above the valence-band top.", "The remaining notes are on the crystal's structure and ground state.", "The crystal lies 59 meV per atom above another structure of this formula, a measured one (COD 9008997) in space group P6_3/mmc, whose strongest bonds, judged by their lengths, form layers."]}, "run_times": {"this_property": ["Our DFT code, r²SCAN single point (2 atoms, 9×9×9 k-mesh): 5 s on 4 vCPUs (AMD EPYC).", "Our DFT code, HSE06 single point with band energies (2 atoms, 432 k-points, bands at 1 k-point): 8 s on 16 vCPUs (AMD EPYC).", "Our DFT code, r²SCAN single point with band energies (2 atoms, 11×11×11 k-mesh, bands at 4 k-points): 2 s on 4 vCPUs (Intel Xeon 6975P-C).", "Our DFT code, r²SCAN DFPT Γ-point phonons, permittivity and Born charges with their ground state (2 atoms, 9×9×9 k-mesh, 9×9×9 k-mesh for the density and further k-points of its own for the field's response): 5 s on 4 vCPUs (Intel Xeon 6975P-C).", "pydefect, finite-size charge corrections, 34 runs: 2 to 4 s each on 4 vCPUs, summing to 80 s.", "Its runs, timed or not, include those on the perfect crystal, and the semilocal search for the defect's structures."]}}